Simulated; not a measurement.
{"series": "Ions by the loss of Me from MMe, in the gas", "what_changes": "the central atom, M", "about": "These values are gathered from the members' own records, and the series may have further members that aren't given here. A pair of members is compared in the methods that have both. The methods disagree on it if two put it in opposite orders, each by more than any stated margin, and it's otherwise too close to tell if one is within that margin. Signs are counted likewise. A percentage is null where the mean size is within the margin. Agreement between methods doesn't show that they're right.", "quantities": [{"quantity": "the threshold at 0 K of dissociative attachment, with the electron on what is lost, in eV", "methods_and_checks": ["A threshold is the least energy that an electron has to bring for the parts at rest, with no barrier or resonance calculated, and a negative one means that the step gives out energy. Single points in PySCF, in a triple-zeta basis with diffuse functions (quadruple zeta for CCSD(T)), on ωB97X-D3(BJ) structures, with a shared spin–orbit shift and, unless the value is vertical, zero-point energy. A member may never have been made. Each ion has the lowest form that any start reached. Other isomers weren't searched for, and may lie lower. Thresholds of attachment aren't checked against measurements."], "members": [{"member": "e⁻ + LiMe → Li + CH3⁻", "ωB97M-V": 2.07, "PBE0-D3(BJ)": 1.91, "r²SCAN-D4": 1.9, "B2GP-PLYP-D3(BJ)": 1.97, "CCSD(T)": 1.98}, {"member": "e⁻ + BeMe → Be + CH3⁻", "ωB97M-V": 2.05, "PBE0-D3(BJ)": 2.45, "r²SCAN-D4": 2.51, "B2GP-PLYP-D3(BJ)": 2.28, "CCSD(T)": 2.01}, {"member": "e⁻ + MgMe → Mg + CH3⁻", "ωB97M-V": 0.87, "PBE0-D3(BJ)": 1.19, "r²SCAN-D4": 1.28, "B2GP-PLYP-D3(BJ)": 1.08, "CCSD(T)": 0.96}, {"member": "e⁻ + CaMe → Ca + CH3⁻", "ωB97M-V": 1.34, "PBE0-D3(BJ)": 1.66, "r²SCAN-D4": 1.82, "B2GP-PLYP-D3(BJ)": 1.41, "CCSD(T)": 1.34}, {"member": "e⁻ + SrMe → Sr + CH3⁻", "ωB97M-V": 1.28, "PBE0-D3(BJ)": 1.6, "r²SCAN-D4": 1.73, "B2GP-PLYP-D3(BJ)": 1.41, "CCSD(T)": 1.28}, {"member": "e⁻ + BaMe → Ba + CH3⁻", "ωB97M-V": 1.65, "PBE0-D3(BJ)": 2.0, "r²SCAN-D4": 2.17, "B2GP-PLYP-D3(BJ)": 1.78, "CCSD(T)": 1.64}, {"member": "e⁻ + ScMe → Sc + CH3⁻", "note": "In ωB97M-V, ScMe is a mixture of spins (⟨S²⟩ is 0.18, against 0.00 for a pure singlet), and no energy is corrected for that.", "ωB97M-V": 2.21, "PBE0-D3(BJ)": 2.42, "r²SCAN-D4": 2.59, "B2GP-PLYP-D3(BJ)": 2.23, "CCSD(T)": 2.3}, {"member": "e⁻ + YMe → Y + CH3⁻", "note": "One determinant may give only part of the spin–orbit lowering of the free Y, so thresholds that produce it may be too high.", "ωB97M-V": 2.78, "PBE0-D3(BJ)": 2.83, "r²SCAN-D4": 2.61, "B2GP-PLYP-D3(BJ)": 2.9, "CCSD(T)": 2.82}, {"member": "e⁻ + LaMe → La + CH3⁻", "note": "In the reference determinant of CCSD(T), La is a mixture of spins (⟨S²⟩ is 1.19, against 0.75 for a pure doublet), which makes CCSD(T) and B2GP-PLYP-D3(BJ) less sure. One determinant may give only part of the spin–orbit lowering of the free La, so thresholds that produce it may be too high.", "ωB97M-V": 2.62, "PBE0-D3(BJ)": 2.7, "r²SCAN-D4": 2.6, "B2GP-PLYP-D3(BJ)": 2.71, "CCSD(T)": 2.6}, {"member": "e⁻ + LuMe → Lu + CH3⁻", "note": "One determinant may give only part of the spin–orbit lowering of the free Lu, so thresholds that produce it may be too high.", "ωB97M-V": 3.14, "PBE0-D3(BJ)": 3.17, "r²SCAN-D4": 3.05, "B2GP-PLYP-D3(BJ)": 3.26, "CCSD(T)": 3.1}, {"member": "e⁻ + TiMe → Ti + CH3⁻", "note": "The methods disagree on the spin of Ti: the quintet is lower in r²SCAN-D4, by up to 0.37 eV. The relaxed Ti is taken as the triplet in every method.", "ωB97M-V": 2.06, "PBE0-D3(BJ)": 2.56, "r²SCAN-D4": 2.91, "B2GP-PLYP-D3(BJ)": 2.04, "CCSD(T)": 1.94}, {"member": "e⁻ + ZrMe → Zr + CH3⁻", "note": "The methods disagree on the spin of ZrMe: the quartet is lower in PBE0-D3(BJ) and r²SCAN-D4, by up to 0.15 eV. The relaxed ZrMe is taken as the doublet in every method. In the reference determinant of CCSD(T), ZrMe is a mixture of spins (⟨S²⟩ is 1.03, against 0.75 for a pure doublet), which makes CCSD(T) and B2GP-PLYP-D3(BJ) less sure. Its own record has more doubts.", "ωB97M-V": 2.55, "PBE0-D3(BJ)": 2.82, "r²SCAN-D4": 2.78, "B2GP-PLYP-D3(BJ)": 2.55, "CCSD(T)": 2.52}, {"member": "e⁻ + HfMe → Hf + CH3⁻", "note": "One determinant may give only part of the spin–orbit lowering of the free Hf, so thresholds that produce it may be too high.", "ωB97M-V": 2.92, "PBE0-D3(BJ)": 3.03, "r²SCAN-D4": 3.02, "B2GP-PLYP-D3(BJ)": 2.98, "CCSD(T)": 2.91}, {"member": "e⁻ + VMe → V + CH3⁻", "note": "The methods disagree on the spin of V: the sextet is lower in PBE0-D3(BJ) and r²SCAN-D4, by up to 0.53 eV. The relaxed V is taken as the quartet in every method.", "ωB97M-V": 2.17, "PBE0-D3(BJ)": 2.71, "r²SCAN-D4": 2.86, "B2GP-PLYP-D3(BJ)": 2.14, "CCSD(T)": 2.08}, {"member": "e⁻ + NbMe → Nb + CH3⁻", "ωB97M-V": 2.47, "PBE0-D3(BJ)": 2.55, "r²SCAN-D4": 2.5, "B2GP-PLYP-D3(BJ)": 2.6, "CCSD(T)": 2.48}, {"member": "e⁻ + TaMe → Ta + CH3⁻", "note": "One determinant may give only part of the spin–orbit lowering of the free Ta, so thresholds that produce it may be too high.", "ωB97M-V": 2.42, "PBE0-D3(BJ)": 2.61, "r²SCAN-D4": 2.62, "B2GP-PLYP-D3(BJ)": 2.52, "CCSD(T)": 2.39}, {"member": "e⁻ + CrMe → Cr + CH3⁻", "ωB97M-V": 1.92, "PBE0-D3(BJ)": 1.94, "r²SCAN-D4": 1.95, "B2GP-PLYP-D3(BJ)": 1.93, "CCSD(T)": 1.93}, {"member": "e⁻ + MoMe → Mo + CH3⁻", "ωB97M-V": 2.02, "PBE0-D3(BJ)": 2.12, "r²SCAN-D4": 2.07, "B2GP-PLYP-D3(BJ)": 2.15, "CCSD(T)": 1.98}, {"member": "e⁻ + WMe → W + CH3⁻", "note": "The quintet of W lies too close to its septet to be sure of its spin.", "ωB97M-V": 2.65, "PBE0-D3(BJ)": 2.72, "r²SCAN-D4": 2.67, "B2GP-PLYP-D3(BJ)": 2.8, "CCSD(T)": 2.54}, {"member": "e⁻ + MnMe → Mn + CH3⁻", "note": "The methods disagree on the spin of MnMe: the quintet is lower in ωB97M-V, by up to 0.18 eV. The relaxed MnMe is taken as the septet in every method.", "ωB97M-V": 1.13, "PBE0-D3(BJ)": 1.62, "r²SCAN-D4": 1.79, "B2GP-PLYP-D3(BJ)": 1.27, "CCSD(T)": 1.27}, {"member": "e⁻ + ReMe → Re + CH3⁻", "ωB97M-V": 1.99, "PBE0-D3(BJ)": 2.27, "r²SCAN-D4": 2.34, "B2GP-PLYP-D3(BJ)": 2.11, "CCSD(T)": 1.87}, {"member": "e⁻ + FeMe → Fe + CH3⁻", "note": "In the reference determinant of CCSD(T), FeMe is a mixture of spins (⟨S²⟩ is 4.38, against 3.75 for a pure quartet), which makes CCSD(T) and B2GP-PLYP-D3(BJ) less sure.", "ωB97M-V": 1.85, "PBE0-D3(BJ)": 2.0, "r²SCAN-D4": 2.24, "B2GP-PLYP-D3(BJ)": 1.5, "CCSD(T)": 1.64}, {"member": "e⁻ + RuMe → Ru + CH3⁻", "note": "One determinant may give only part of the spin–orbit lowering of the free Ru, so thresholds that produce it may be too high.", "ωB97M-V": 2.29, "PBE0-D3(BJ)": 2.3, "r²SCAN-D4": 2.36, "B2GP-PLYP-D3(BJ)": 2.27, "CCSD(T)": 2.18}, {"member": "e⁻ + OsMe → Os + CH3⁻", "ωB97M-V": 2.37, "PBE0-D3(BJ)": 2.69, "r²SCAN-D4": 2.83, "B2GP-PLYP-D3(BJ)": 2.53, "CCSD(T)": 2.31}, {"member": "e⁻ + CoMe → Co + CH3⁻", "note": "The double hybrid lies 0.62 eV outside the other functionals' range for this value. Either side may be wrong, as where one determinant describes a species badly. In the reference determinant of CCSD(T), CoMe is a mixture of spins (⟨S²⟩ is 2.45, against 2.00 for a pure triplet), which makes CCSD(T) and B2GP-PLYP-D3(BJ) less sure. Its own record has more doubts.", "ωB97M-V": 2.56, "PBE0-D3(BJ)": 2.42, "r²SCAN-D4": 2.49, "B2GP-PLYP-D3(BJ)": 1.8, "CCSD(T)": 2.5}, {"member": "e⁻ + RhMe → Rh + CH3⁻", "note": "The singlet of RhMe lies too close to its triplet to be sure of its spin. The doublet of Rh lies too close to its quartet to be sure of its spin. Its own record has more doubts.", "ωB97M-V": 2.39, "PBE0-D3(BJ)": 2.4, "r²SCAN-D4": 2.45, "B2GP-PLYP-D3(BJ)": 2.37, "CCSD(T)": 2.31}, {"member": "e⁻ + IrMe → Ir + CH3⁻", "ωB97M-V": 2.79, "PBE0-D3(BJ)": 2.84, "r²SCAN-D4": 3.01, "B2GP-PLYP-D3(BJ)": 2.9, "CCSD(T)": 2.81}, {"member": "e⁻ + NiMe → Ni + CH3⁻", "note": "The double hybrid lies 0.80 eV outside the other functionals' range for this value. Either side may be wrong, as where one determinant describes a species badly. In the reference determinant of B2GP-PLYP-D3(BJ), NiMe is a mixture of spins (⟨S²⟩ is 1.45, against 0.75 for a pure doublet), which makes B2GP-PLYP-D3(BJ) less sure. Its own record has more doubts.", "ωB97M-V": 2.57, "PBE0-D3(BJ)": 2.48, "r²SCAN-D4": 2.54, "B2GP-PLYP-D3(BJ)": 1.68, "CCSD(T)": 2.55}, {"member": "e⁻ + PdMe → Pd + CH3⁻", "ωB97M-V": 1.61, "PBE0-D3(BJ)": 1.98, "r²SCAN-D4": 2.23, "B2GP-PLYP-D3(BJ)": 1.84, "CCSD(T)": 1.85}, {"member": "e⁻ + PtMe → Pt + CH3⁻", "note": "The singlet of Pt lies too close to its triplet to be sure of its spin.", "ωB97M-V": 2.89, "PBE0-D3(BJ)": 3.04, "r²SCAN-D4": 3.1, "B2GP-PLYP-D3(BJ)": 3.03, "CCSD(T)": 2.92}, {"member": "e⁻ + CuMe → Cu + CH3⁻", "ωB97M-V": 2.39, "PBE0-D3(BJ)": 2.37, "r²SCAN-D4": 2.55, "B2GP-PLYP-D3(BJ)": 2.43, "CCSD(T)": 2.44}, {"member": "e⁻ + AgMe → Ag + CH3⁻", "ωB97M-V": 1.81, "PBE0-D3(BJ)": 1.8, "r²SCAN-D4": 1.86, "B2GP-PLYP-D3(BJ)": 1.83, "CCSD(T)": 1.8}, {"member": "e⁻ + AuMe → Au + CH3⁻", "ωB97M-V": 2.46, "PBE0-D3(BJ)": 2.64, "r²SCAN-D4": 2.84, "B2GP-PLYP-D3(BJ)": 2.68, "CCSD(T)": 2.62}, {"member": "e⁻ + ZnMe → Zn + CH3⁻", "ωB97M-V": 0.59, "PBE0-D3(BJ)": 0.77, "r²SCAN-D4": 0.83, "B2GP-PLYP-D3(BJ)": 0.66, "CCSD(T)": 0.61}, {"member": "e⁻ + CdMe → Cd + CH3⁻", "ωB97M-V": 0.41, "PBE0-D3(BJ)": 0.54, "r²SCAN-D4": 0.56, "B2GP-PLYP-D3(BJ)": 0.4, "CCSD(T)": 0.29}, {"member": "e⁻ + BMe → B + CH3⁻", "ωB97M-V": 4.0, "PBE0-D3(BJ)": 3.99, "r²SCAN-D4": 3.86, "B2GP-PLYP-D3(BJ)": 3.88, "CCSD(T)": 3.83}, {"member": "e⁻ + AlMe → Al + CH3⁻", "ωB97M-V": 3.07, "PBE0-D3(BJ)": 3.01, "r²SCAN-D4": 2.93, "B2GP-PLYP-D3(BJ)": 3.01, "CCSD(T)": 2.99}, {"member": "e⁻ + GaMe → Ga + CH3⁻", "ωB97M-V": 2.62, "PBE0-D3(BJ)": 2.68, "r²SCAN-D4": 2.62, "B2GP-PLYP-D3(BJ)": 2.68, "CCSD(T)": 2.61}, {"member": "e⁻ + InMe → In + CH3⁻", "ωB97M-V": 2.17, "PBE0-D3(BJ)": 2.22, "r²SCAN-D4": 2.15, "B2GP-PLYP-D3(BJ)": 2.22, "CCSD(T)": 2.14}, {"member": "e⁻ + CMe → C + CH3⁻", "ωB97M-V": 3.74, "PBE0-D3(BJ)": 3.91, "r²SCAN-D4": 3.77, "B2GP-PLYP-D3(BJ)": 3.65, "CCSD(T)": 3.56}, {"member": "e⁻ + SiMe → Si + CH3⁻", "ωB97M-V": 2.98, "PBE0-D3(BJ)": 3.04, "r²SCAN-D4": 2.95, "B2GP-PLYP-D3(BJ)": 2.94, "CCSD(T)": 2.88}, {"member": "e⁻ + GeMe → Ge + CH3⁻", "note": "One determinant may give only part of the spin–orbit lowering of the free Ge, so thresholds that produce it may be too high.", "ωB97M-V": 2.56, "PBE0-D3(BJ)": 2.67, "r²SCAN-D4": 2.63, "B2GP-PLYP-D3(BJ)": 2.61, "CCSD(T)": 2.51}, {"member": "e⁻ + SnMe → Sn + CH3⁻", "note": "One determinant may give only part of the spin–orbit lowering of the free Sn, so thresholds that produce it may be too high.", "ωB97M-V": 2.21, "PBE0-D3(BJ)": 2.3, "r²SCAN-D4": 2.24, "B2GP-PLYP-D3(BJ)": 2.26, "CCSD(T)": 2.16}, {"member": "e⁻ + PbMe → Pb + CH3⁻", "note": "One determinant may give only part of the spin–orbit lowering of the free Pb, so thresholds that produce it may be too high.", "ωB97M-V": 1.57, "PBE0-D3(BJ)": 1.66, "r²SCAN-D4": 1.58, "B2GP-PLYP-D3(BJ)": 1.63, "CCSD(T)": 1.53}, {"member": "e⁻ + NMe → N + CH3⁻", "ωB97M-V": 3.18, "PBE0-D3(BJ)": 3.4, "r²SCAN-D4": 3.27, "B2GP-PLYP-D3(BJ)": 3.11, "CCSD(T)": 2.95}, {"member": "e⁻ + PMe → P + CH3⁻", "ωB97M-V": 2.74, "PBE0-D3(BJ)": 2.89, "r²SCAN-D4": 2.81, "B2GP-PLYP-D3(BJ)": 2.7, "CCSD(T)": 2.56}, {"member": "e⁻ + AsMe → As + CH3⁻", "ωB97M-V": 2.35, "PBE0-D3(BJ)": 2.49, "r²SCAN-D4": 2.46, "B2GP-PLYP-D3(BJ)": 2.36, "CCSD(T)": 2.2}, {"member": "e⁻ + SbMe → Sb + CH3⁻", "ωB97M-V": 2.07, "PBE0-D3(BJ)": 2.19, "r²SCAN-D4": 2.12, "B2GP-PLYP-D3(BJ)": 2.07, "CCSD(T)": 1.92}, {"member": "e⁻ + BiMe → Bi + CH3⁻", "ωB97M-V": 1.77, "PBE0-D3(BJ)": 1.88, "r²SCAN-D4": 1.79, "B2GP-PLYP-D3(BJ)": 1.78, "CCSD(T)": 1.6}, {"member": "e⁻ + SeMe → Se + CH3⁻", "ωB97M-V": 2.64, "PBE0-D3(BJ)": 2.81, "r²SCAN-D4": 2.75, "B2GP-PLYP-D3(BJ)": 2.65, "CCSD(T)": 2.56}, {"member": "e⁻ + TeMe → Te + CH3⁻", "ωB97M-V": 2.21, "PBE0-D3(BJ)": 2.37, "r²SCAN-D4": 2.27, "B2GP-PLYP-D3(BJ)": 2.24, "CCSD(T)": 2.14}], "agreement": {"margin": 0.05, "all methods": {"on_each_member's_sign": {"agree": 51, "disagree": 0}, "on_each_pair's_order": {"agree": 977, "disagree": 174, "too_close_to_tell": 124}}, "PBE0-D3(BJ) against ωB97M-V": {"on_each_member's_sign": {"agree": 51, "disagree": 0}, "on_each_pair's_order": {"agree": 1114, "disagree": 50, "too_close_to_tell": 111}, "mean_difference": 0.147, "mean_absolute_difference_as_percent_of_the_mean_size": 7.4, "mean_absolute_difference_in_changes_between_members_as_percent_of_their_mean_size": 22.7}, "r²SCAN-D4 against ωB97M-V": {"on_each_member's_sign": {"agree": 51, "disagree": 0}, "on_each_pair's_order": {"agree": 1049, "disagree": 106, "too_close_to_tell": 120}, "mean_difference": 0.17, "mean_absolute_difference_as_percent_of_the_mean_size": 9.1, "mean_absolute_difference_in_changes_between_members_as_percent_of_their_mean_size": 34.4}, "B2GP-PLYP-D3(BJ) against ωB97M-V": {"on_each_member's_sign": {"agree": 51, "disagree": 0}, "on_each_pair's_order": {"agree": 1123, "disagree": 57, "too_close_to_tell": 95}, "mean_difference": 0.0129, "mean_absolute_difference_as_percent_of_the_mean_size": 5.1, "mean_absolute_difference_in_changes_between_members_as_percent_of_their_mean_size": 22.3}, "CCSD(T) against ωB97M-V": {"on_each_member's_sign": {"agree": 51, "disagree": 0}, "on_each_pair's_order": {"agree": 1164, "disagree": 12, "too_close_to_tell": 99}, "mean_difference": -0.0443, "mean_absolute_difference_as_percent_of_the_mean_size": 3.5, "mean_absolute_difference_in_changes_between_members_as_percent_of_their_mean_size": 13.4}}}, {"quantity": "the threshold at 0 K of dissociative ionisation, in eV", "methods_and_checks": ["A threshold is the least energy that an electron has to bring for the parts at rest, with no barrier or resonance calculated, and a negative one means that the step gives out energy. Single points in PySCF, in a triple-zeta basis with diffuse functions (quadruple zeta for CCSD(T)), on ωB97X-D3(BJ) structures, with a shared spin–orbit shift and, unless the value is vertical, zero-point energy. A member may never have been made. Each ion has the lowest form that any start reached. Other isomers weren't searched for, and may lie lower. The check that follows covers only the members that are marked as within it. On 16 measured thresholds of dissociative ionisation (of halomethanes, three hydrides and three carbonyls), ωB97M-V is off by a mean of 0.25 eV (2.1%), which passes the limit of 3% that was set beforehand, as do its trends."], "members": [{"member": "e⁻ + LiMe → Li⁺ + CH3 + 2 e⁻", "ωB97M-V": 7.48, "PBE0-D3(BJ)": 7.41, "r²SCAN-D4": 7.16, "B2GP-PLYP-D3(BJ)": 7.38, "CCSD(T)": 7.41}, {"member": "e⁻ + BeMe → Be⁺ + CH3 + 2 e⁻", "ωB97M-V": 11.13, "PBE0-D3(BJ)": 11.35, "r²SCAN-D4": 11.17, "B2GP-PLYP-D3(BJ)": 11.2, "CCSD(T)": 11.36}, {"member": "e⁻ + MgMe → Mg⁺ + CH3 + 2 e⁻", "ωB97M-V": 8.61, "PBE0-D3(BJ)": 8.69, "r²SCAN-D4": 8.52, "B2GP-PLYP-D3(BJ)": 8.57, "CCSD(T)": 8.64}, {"member": "e⁻ + CaMe → Ca⁺ + CH3 + 2 e⁻", "ωB97M-V": 7.54, "PBE0-D3(BJ)": 7.61, "r²SCAN-D4": 7.51, "B2GP-PLYP-D3(BJ)": 7.39, "CCSD(T)": 7.51}, {"member": "e⁻ + SrMe → Sr⁺ + CH3 + 2 e⁻", "ωB97M-V": 7.1, "PBE0-D3(BJ)": 7.15, "r²SCAN-D4": 7.03, "B2GP-PLYP-D3(BJ)": 7.01, "CCSD(T)": 7.01}, {"member": "e⁻ + BaMe → Ba⁺ + CH3 + 2 e⁻", "ωB97M-V": 6.96, "PBE0-D3(BJ)": 7.05, "r²SCAN-D4": 6.96, "B2GP-PLYP-D3(BJ)": 6.87, "CCSD(T)": 6.88}, {"member": "e⁻ + ScMe → Sc⁺ + CH3 + 2 e⁻", "note": "In ωB97M-V, ScMe is a mixture of spins (⟨S²⟩ is 0.18, against 0.00 for a pure singlet), and no energy is corrected for that. In r²SCAN-D4, Sc⁺ slid away from the electronic state that it started in.", "ωB97M-V": 8.74, "PBE0-D3(BJ)": 8.68, "r²SCAN-D4": 8.58, "B2GP-PLYP-D3(BJ)": 8.65, "CCSD(T)": 8.91}, {"member": "e⁻ + YMe → Y⁺ + CH3 + 2 e⁻", "note": "The methods disagree on the spin of Y⁺: the triplet is lower in PBE0-D3(BJ) and r²SCAN-D4, by up to 0.10 eV. The relaxed Y⁺ is taken as the singlet in every method. In ωB97M-V, Y⁺ is a mixture of spins (⟨S²⟩ is 0.51, against 0.00 for a pure singlet), and no energy is corrected for that.", "ωB97M-V": 9.0, "PBE0-D3(BJ)": 9.01, "r²SCAN-D4": 8.64, "B2GP-PLYP-D3(BJ)": 8.97, "CCSD(T)": 8.99}, {"member": "e⁻ + LaMe → La⁺ + CH3 + 2 e⁻", "note": "One determinant may give only part of the spin–orbit lowering of the free La⁺, so thresholds that produce it may be too high.", "ωB97M-V": 8.17, "PBE0-D3(BJ)": 8.12, "r²SCAN-D4": 8.0, "B2GP-PLYP-D3(BJ)": 8.26, "CCSD(T)": 8.33}, {"member": "e⁻ + LuMe → Lu⁺ + CH3 + 2 e⁻", "ωB97M-V": 8.47, "PBE0-D3(BJ)": 8.64, "r²SCAN-D4": 8.8, "B2GP-PLYP-D3(BJ)": 8.36, "CCSD(T)": 8.36}, {"member": "e⁻ + TiMe → Ti⁺ + CH3 + 2 e⁻", "note": "ωB97M-V is 0.37 eV from CCSD(T) for this value, so the main value is unsure.", "ωB97M-V": 8.71, "PBE0-D3(BJ)": 8.9, "r²SCAN-D4": 8.89, "B2GP-PLYP-D3(BJ)": 8.81, "CCSD(T)": 9.08}, {"member": "e⁻ + ZrMe → Zr⁺ + CH3 + 2 e⁻", "note": "The methods disagree on the spin of ZrMe: the quartet is lower in PBE0-D3(BJ) and r²SCAN-D4, by up to 0.15 eV. The relaxed ZrMe is taken as the doublet in every method. In the reference determinant of CCSD(T), ZrMe is a mixture of spins (⟨S²⟩ is 1.03, against 0.75 for a pure doublet), which makes CCSD(T) and B2GP-PLYP-D3(BJ) less sure. Its own record has more doubts.", "ωB97M-V": 9.16, "PBE0-D3(BJ)": 9.07, "r²SCAN-D4": 9.01, "B2GP-PLYP-D3(BJ)": 9.02, "CCSD(T)": 9.19}, {"member": "e⁻ + HfMe → Hf⁺ + CH3 + 2 e⁻", "note": "In ωB97M-V, Hf⁺ is a mixture of spins (⟨S²⟩ is 0.91, against 0.75 for a pure doublet), and no energy is corrected for that. One determinant may give only part of the spin–orbit lowering of the free Hf⁺, so thresholds that produce it may be too high.", "ωB97M-V": 9.43, "PBE0-D3(BJ)": 9.53, "r²SCAN-D4": 9.44, "B2GP-PLYP-D3(BJ)": 9.43, "CCSD(T)": 9.4}, {"member": "e⁻ + VMe → V⁺ + CH3 + 2 e⁻", "ωB97M-V": 8.84, "PBE0-D3(BJ)": 9.0, "r²SCAN-D4": 9.11, "B2GP-PLYP-D3(BJ)": 8.77, "CCSD(T)": 9.0}, {"member": "e⁻ + NbMe → Nb⁺ + CH3 + 2 e⁻", "note": "One determinant may give only part of the spin–orbit lowering of the free Nb⁺, so thresholds that produce it may be too high.", "ωB97M-V": 9.11, "PBE0-D3(BJ)": 9.35, "r²SCAN-D4": 9.44, "B2GP-PLYP-D3(BJ)": 9.22, "CCSD(T)": 9.3}, {"member": "e⁻ + TaMe → Ta⁺ + CH3 + 2 e⁻", "note": "One determinant may give only part of the spin–orbit lowering of the free Ta⁺, so thresholds that produce it may be too high.", "ωB97M-V": 10.18, "PBE0-D3(BJ)": 9.93, "r²SCAN-D4": 9.74, "B2GP-PLYP-D3(BJ)": 10.09, "CCSD(T)": 10.08}, {"member": "e⁻ + CrMe → Cr⁺ + CH3 + 2 e⁻", "ωB97M-V": 8.74, "PBE0-D3(BJ)": 8.93, "r²SCAN-D4": 9.19, "B2GP-PLYP-D3(BJ)": 8.65, "CCSD(T)": 8.76}, {"member": "e⁻ + MoMe → Mo⁺ + CH3 + 2 e⁻", "ωB97M-V": 8.99, "PBE0-D3(BJ)": 9.24, "r²SCAN-D4": 9.42, "B2GP-PLYP-D3(BJ)": 9.07, "CCSD(T)": 9.12}, {"member": "e⁻ + WMe → W⁺ + CH3 + 2 e⁻", "ωB97M-V": 10.28, "PBE0-D3(BJ)": 10.46, "r²SCAN-D4": 10.46, "B2GP-PLYP-D3(BJ)": 10.27, "CCSD(T)": 10.23}, {"member": "e⁻ + MnMe → Mn⁺ + CH3 + 2 e⁻", "note": "The methods disagree on the spin of MnMe: the quintet is lower in ωB97M-V, by up to 0.18 eV. The relaxed MnMe is taken as the septet in every method.", "ωB97M-V": 8.75, "PBE0-D3(BJ)": 8.67, "r²SCAN-D4": 8.62, "B2GP-PLYP-D3(BJ)": 8.58, "CCSD(T)": 8.73}, {"member": "e⁻ + ReMe → Re⁺ + CH3 + 2 e⁻", "note": "ωB97M-V is 0.38 eV from CCSD(T) for this value, so the main value is unsure.", "ωB97M-V": 10.01, "PBE0-D3(BJ)": 9.7, "r²SCAN-D4": 9.57, "B2GP-PLYP-D3(BJ)": 9.9, "CCSD(T)": 9.63}, {"member": "e⁻ + FeMe → Fe⁺ + CH3 + 2 e⁻", "note": "The methods disagree on the spin of Fe⁺: the quartet is lower in ωB97M-V, by up to 0.13 eV. The relaxed Fe⁺ is taken as the sextet in every method. ωB97M-V is 0.40 eV from CCSD(T) for this value, so the main value is unsure. Its own record has more doubts.", "ωB97M-V": 9.97, "PBE0-D3(BJ)": 9.59, "r²SCAN-D4": 9.85, "B2GP-PLYP-D3(BJ)": 9.25, "CCSD(T)": 9.57}, {"member": "e⁻ + RuMe → Ru⁺ + CH3 + 2 e⁻", "note": "One determinant may give only part of the spin–orbit lowering of the free Ru⁺, so thresholds that produce it may be too high.", "ωB97M-V": 9.23, "PBE0-D3(BJ)": 9.54, "r²SCAN-D4": 9.74, "B2GP-PLYP-D3(BJ)": 9.37, "CCSD(T)": 9.44}, {"member": "e⁻ + OsMe → Os⁺ + CH3 + 2 e⁻", "ωB97M-V": 10.96, "PBE0-D3(BJ)": 10.8, "r²SCAN-D4": 10.93, "B2GP-PLYP-D3(BJ)": 10.88, "CCSD(T)": 10.7}, {"member": "e⁻ + CoMe → Co⁺ + CH3 + 2 e⁻", "note": "The double hybrid lies 0.69 eV outside the other functionals' range for this value. Either side may be wrong, as where one determinant describes a species badly. In the reference determinant of CCSD(T), CoMe is a mixture of spins (⟨S²⟩ is 2.45, against 2.00 for a pure triplet), which makes CCSD(T) and B2GP-PLYP-D3(BJ) less sure. Its own record has more doubts.", "ωB97M-V": 9.86, "PBE0-D3(BJ)": 9.97, "r²SCAN-D4": 10.34, "B2GP-PLYP-D3(BJ)": 9.17, "CCSD(T)": 9.95}, {"member": "e⁻ + RhMe → Rh⁺ + CH3 + 2 e⁻", "note": "The singlet of RhMe lies too close to its triplet to be sure of its spin. One determinant may give only part of the spin–orbit lowering of the free Rh⁺, so thresholds that produce it may be too high.", "ωB97M-V": 9.55, "PBE0-D3(BJ)": 9.86, "r²SCAN-D4": 10.02, "B2GP-PLYP-D3(BJ)": 9.72, "CCSD(T)": 9.8}, {"member": "e⁻ + IrMe → Ir⁺ + CH3 + 2 e⁻", "note": "The methods disagree on the spin of Ir⁺: the triplet is lower in ωB97M-V, by up to 0.13 eV. The relaxed Ir⁺ is taken as the quintet in every method.", "ωB97M-V": 11.71, "PBE0-D3(BJ)": 11.62, "r²SCAN-D4": 11.72, "B2GP-PLYP-D3(BJ)": 11.66, "CCSD(T)": 11.54}, {"member": "e⁻ + NiMe → Ni⁺ + CH3 + 2 e⁻", "note": "The double hybrid lies 0.85 eV outside the other functionals' range for this value. Either side may be wrong, as where one determinant describes a species badly. In the reference determinant of B2GP-PLYP-D3(BJ), NiMe is a mixture of spins (⟨S²⟩ is 1.45, against 0.75 for a pure doublet), which makes B2GP-PLYP-D3(BJ) less sure.", "ωB97M-V": 10.13, "PBE0-D3(BJ)": 10.23, "r²SCAN-D4": 10.69, "B2GP-PLYP-D3(BJ)": 9.28, "CCSD(T)": 10.19}, {"member": "e⁻ + PdMe → Pd⁺ + CH3 + 2 e⁻", "ωB97M-V": 9.95, "PBE0-D3(BJ)": 10.19, "r²SCAN-D4": 10.42, "B2GP-PLYP-D3(BJ)": 10.11, "CCSD(T)": 10.13}, {"member": "e⁻ + PtMe → Pt⁺ + CH3 + 2 e⁻", "ωB97M-V": 11.61, "PBE0-D3(BJ)": 11.95, "r²SCAN-D4": 12.15, "B2GP-PLYP-D3(BJ)": 11.9, "CCSD(T)": 11.83}, {"member": "e⁻ + CuMe → Cu⁺ + CH3 + 2 e⁻", "ωB97M-V": 10.14, "PBE0-D3(BJ)": 10.29, "r²SCAN-D4": 10.7, "B2GP-PLYP-D3(BJ)": 10.21, "CCSD(T)": 10.23}, {"member": "e⁻ + AgMe → Ag⁺ + CH3 + 2 e⁻", "ωB97M-V": 9.13, "PBE0-D3(BJ)": 9.36, "r²SCAN-D4": 9.53, "B2GP-PLYP-D3(BJ)": 9.34, "CCSD(T)": 9.41}, {"member": "e⁻ + AuMe → Au⁺ + CH3 + 2 e⁻", "note": "ωB97M-V is 0.41 eV from CCSD(T) for this value, so the main value is unsure.", "ωB97M-V": 11.41, "PBE0-D3(BJ)": 11.85, "r²SCAN-D4": 12.3, "B2GP-PLYP-D3(BJ)": 11.87, "CCSD(T)": 11.83}, {"member": "e⁻ + ZnMe → Zn⁺ + CH3 + 2 e⁻", "ωB97M-V": 10.08, "PBE0-D3(BJ)": 10.0, "r²SCAN-D4": 10.12, "B2GP-PLYP-D3(BJ)": 9.9, "CCSD(T)": 10.04}, {"member": "e⁻ + CdMe → Cd⁺ + CH3 + 2 e⁻", "ωB97M-V": 9.26, "PBE0-D3(BJ)": 9.23, "r²SCAN-D4": 9.28, "B2GP-PLYP-D3(BJ)": 9.2, "CCSD(T)": 9.31}, {"member": "e⁻ + BMe → B⁺ + CH3 + 2 e⁻", "ωB97M-V": 12.3, "PBE0-D3(BJ)": 12.56, "r²SCAN-D4": 12.49, "B2GP-PLYP-D3(BJ)": 12.3, "CCSD(T)": 12.12}, {"member": "e⁻ + AlMe → Al⁺ + CH3 + 2 e⁻", "ωB97M-V": 8.78, "PBE0-D3(BJ)": 9.02, "r²SCAN-D4": 8.96, "B2GP-PLYP-D3(BJ)": 8.85, "CCSD(T)": 9.01}, {"member": "e⁻ + GaMe → Ga⁺ + CH3 + 2 e⁻", "ωB97M-V": 8.59, "PBE0-D3(BJ)": 8.64, "r²SCAN-D4": 8.66, "B2GP-PLYP-D3(BJ)": 8.58, "CCSD(T)": 8.64}, {"member": "e⁻ + InMe → In⁺ + CH3 + 2 e⁻", "ωB97M-V": 7.98, "PBE0-D3(BJ)": 7.97, "r²SCAN-D4": 7.93, "B2GP-PLYP-D3(BJ)": 7.9, "CCSD(T)": 7.95}, {"member": "e⁻ + CMe → C⁺ + CH3 + 2 e⁻", "ωB97M-V": 15.1, "PBE0-D3(BJ)": 15.35, "r²SCAN-D4": 15.31, "B2GP-PLYP-D3(BJ)": 14.93, "CCSD(T)": 14.82}, {"member": "e⁻ + SiMe → Si⁺ + CH3 + 2 e⁻", "ωB97M-V": 10.92, "PBE0-D3(BJ)": 11.16, "r²SCAN-D4": 11.12, "B2GP-PLYP-D3(BJ)": 10.89, "CCSD(T)": 11.04}, {"member": "e⁻ + GeMe → Ge⁺ + CH3 + 2 e⁻", "ωB97M-V": 10.27, "PBE0-D3(BJ)": 10.42, "r²SCAN-D4": 10.45, "B2GP-PLYP-D3(BJ)": 10.28, "CCSD(T)": 10.35}, {"member": "e⁻ + SnMe → Sn⁺ + CH3 + 2 e⁻", "ωB97M-V": 9.3, "PBE0-D3(BJ)": 9.38, "r²SCAN-D4": 9.36, "B2GP-PLYP-D3(BJ)": 9.27, "CCSD(T)": 9.35}, {"member": "e⁻ + PbMe → Pb⁺ + CH3 + 2 e⁻", "ωB97M-V": 8.55, "PBE0-D3(BJ)": 8.61, "r²SCAN-D4": 8.56, "B2GP-PLYP-D3(BJ)": 8.52, "CCSD(T)": 8.57}, {"member": "e⁻ + NMe → N⁺ + CH3 + 2 e⁻", "ωB97M-V": 17.76, "PBE0-D3(BJ)": 18.02, "r²SCAN-D4": 17.94, "B2GP-PLYP-D3(BJ)": 17.57, "CCSD(T)": 17.5}, {"member": "e⁻ + PMe → P⁺ + CH3 + 2 e⁻", "ωB97M-V": 13.04, "PBE0-D3(BJ)": 13.33, "r²SCAN-D4": 13.29, "B2GP-PLYP-D3(BJ)": 13.0, "CCSD(T)": 13.1}, {"member": "e⁻ + AsMe → As⁺ + CH3 + 2 e⁻", "note": "One determinant may give only part of the spin–orbit lowering of the free As⁺, so thresholds that produce it may be too high.", "ωB97M-V": 12.01, "PBE0-D3(BJ)": 12.24, "r²SCAN-D4": 12.29, "B2GP-PLYP-D3(BJ)": 11.99, "CCSD(T)": 12.05}, {"member": "e⁻ + SbMe → Sb⁺ + CH3 + 2 e⁻", "note": "One determinant may give only part of the spin–orbit lowering of the free Sb⁺, so thresholds that produce it may be too high.", "ωB97M-V": 10.7, "PBE0-D3(BJ)": 10.85, "r²SCAN-D4": 10.86, "B2GP-PLYP-D3(BJ)": 10.63, "CCSD(T)": 10.68}, {"member": "e⁻ + BiMe → Bi⁺ + CH3 + 2 e⁻", "note": "One determinant may give only part of the spin–orbit lowering of the free Bi⁺, so thresholds that produce it may be too high.", "ωB97M-V": 9.04, "PBE0-D3(BJ)": 9.16, "r²SCAN-D4": 9.14, "B2GP-PLYP-D3(BJ)": 8.97, "CCSD(T)": 8.96}, {"member": "e⁻ + SeMe → Se⁺ + CH3 + 2 e⁻", "ωB97M-V": 12.41, "PBE0-D3(BJ)": 12.46, "r²SCAN-D4": 12.4, "B2GP-PLYP-D3(BJ)": 12.23, "CCSD(T)": 12.2}, {"member": "e⁻ + TeMe → Te⁺ + CH3 + 2 e⁻", "ωB97M-V": 11.26, "PBE0-D3(BJ)": 11.28, "r²SCAN-D4": 11.16, "B2GP-PLYP-D3(BJ)": 11.08, "CCSD(T)": 11.05}], "agreement": {"margin": 0.05, "all methods": {"on_each_member's_sign": {"agree": 51, "disagree": 0}, "on_each_pair's_order": {"agree": 1146, "disagree": 71, "too_close_to_tell": 58}}, "PBE0-D3(BJ) against ωB97M-V": {"on_each_member's_sign": {"agree": 51, "disagree": 0}, "on_each_pair's_order": {"agree": 1209, "disagree": 17, "too_close_to_tell": 49}, "mean_difference": 0.0984, "mean_absolute_difference_as_percent_of_the_mean_size": 1.6, "mean_absolute_difference_in_changes_between_members_as_percent_of_their_mean_size": 9.5}, "r²SCAN-D4 against ωB97M-V": {"on_each_member's_sign": {"agree": 51, "disagree": 0}, "on_each_pair's_order": {"agree": 1183, "disagree": 46, "too_close_to_tell": 46}, "mean_difference": 0.129, "mean_absolute_difference_as_percent_of_the_mean_size": 2.4, "mean_absolute_difference_in_changes_between_members_as_percent_of_their_mean_size": 15.8}, "B2GP-PLYP-D3(BJ) against ωB97M-V": {"on_each_member's_sign": {"agree": 51, "disagree": 0}, "on_each_pair's_order": {"agree": 1201, "disagree": 25, "too_close_to_tell": 49}, "mean_difference": -0.0604, "mean_absolute_difference_as_percent_of_the_mean_size": 1.4, "mean_absolute_difference_in_changes_between_members_as_percent_of_their_mean_size": 10.4}, "CCSD(T) against ωB97M-V": {"on_each_member's_sign": {"agree": 51, "disagree": 0}, "on_each_pair's_order": {"agree": 1211, "disagree": 16, "too_close_to_tell": 48}, "mean_difference": 0.0173, "mean_absolute_difference_as_percent_of_the_mean_size": 1.4, "mean_absolute_difference_in_changes_between_members_as_percent_of_their_mean_size": 10.1}}}, {"quantity": "the threshold at 0 K of dissociative attachment, with the electron on what remains, in eV", "methods_and_checks": ["A threshold is the least energy that an electron has to bring for the parts at rest, with no barrier or resonance calculated, and a negative one means that the step gives out energy. Single points in PySCF, in a triple-zeta basis with diffuse functions (quadruple zeta for CCSD(T)), on ωB97X-D3(BJ) structures, with a shared spin–orbit shift and, unless the value is vertical, zero-point energy. A member may never have been made. Each ion has the lowest form that any start reached. Other isomers weren't searched for, and may lie lower. Thresholds of attachment aren't checked against measurements."], "members": [{"member": "e⁻ + LiMe → Li⁻ + CH3", "ωB97M-V": 1.65, "PBE0-D3(BJ)": 1.35, "r²SCAN-D4": 1.32, "B2GP-PLYP-D3(BJ)": 1.49, "CCSD(T)": 1.41}, {"member": "e⁻ + LaMe → La⁻ + CH3", "note": "One determinant may give only part of the spin–orbit lowering of the free La⁻, so thresholds that produce it may be too high.", "ωB97M-V": 2.45, "PBE0-D3(BJ)": 2.21, "r²SCAN-D4": 2.05, "B2GP-PLYP-D3(BJ)": 2.37, "CCSD(T)": 2.26}, {"member": "e⁻ + TiMe → Ti⁻ + CH3", "ωB97M-V": 2.05, "PBE0-D3(BJ)": 2.1, "r²SCAN-D4": 1.95, "B2GP-PLYP-D3(BJ)": 2.11, "CCSD(T)": 2.09}, {"member": "e⁻ + ZrMe → Zr⁻ + CH3", "note": "The methods disagree on the spin of ZrMe: the quartet is lower in PBE0-D3(BJ) and r²SCAN-D4, by up to 0.15 eV. The relaxed ZrMe is taken as the doublet in every method. In the reference determinant of CCSD(T), ZrMe is a mixture of spins (⟨S²⟩ is 1.03, against 0.75 for a pure doublet), which makes CCSD(T) and B2GP-PLYP-D3(BJ) less sure. Its own record has more doubts.", "ωB97M-V": 2.31, "PBE0-D3(BJ)": 2.14, "r²SCAN-D4": 1.98, "B2GP-PLYP-D3(BJ)": 2.3, "CCSD(T)": 2.26}, {"member": "e⁻ + VMe → V⁻ + CH3", "ωB97M-V": 1.77, "PBE0-D3(BJ)": 1.84, "r²SCAN-D4": 1.82, "B2GP-PLYP-D3(BJ)": 1.76, "CCSD(T)": 1.76}, {"member": "e⁻ + NbMe → Nb⁻ + CH3", "note": "One determinant may give only part of the spin–orbit lowering of the free Nb⁻, so thresholds that produce it may be too high.", "ωB97M-V": 1.82, "PBE0-D3(BJ)": 1.98, "r²SCAN-D4": 1.9, "B2GP-PLYP-D3(BJ)": 1.87, "CCSD(T)": 1.68}, {"member": "e⁻ + TaMe → Ta⁻ + CH3", "note": "One determinant may give only part of the spin–orbit lowering of the free Ta⁻, so thresholds that produce it may be too high.", "ωB97M-V": 2.69, "PBE0-D3(BJ)": 2.4, "r²SCAN-D4": 2.27, "B2GP-PLYP-D3(BJ)": 2.68, "CCSD(T)": 2.47}, {"member": "e⁻ + CrMe → Cr⁻ + CH3", "ωB97M-V": 1.41, "PBE0-D3(BJ)": 1.55, "r²SCAN-D4": 1.5, "B2GP-PLYP-D3(BJ)": 1.42, "CCSD(T)": 1.36}, {"member": "e⁻ + MoMe → Mo⁻ + CH3", "ωB97M-V": 1.46, "PBE0-D3(BJ)": 1.7, "r²SCAN-D4": 1.62, "B2GP-PLYP-D3(BJ)": 1.53, "CCSD(T)": 1.33}, {"member": "e⁻ + WMe → W⁻ + CH3", "ωB97M-V": 1.65, "PBE0-D3(BJ)": 1.89, "r²SCAN-D4": 1.85, "B2GP-PLYP-D3(BJ)": 1.74, "CCSD(T)": 1.49}, {"member": "e⁻ + FeMe → Fe⁻ + CH3", "note": "In the reference determinant of CCSD(T), FeMe is a mixture of spins (⟨S²⟩ is 4.38, against 3.75 for a pure quartet), which makes CCSD(T) and B2GP-PLYP-D3(BJ) less sure.", "ωB97M-V": 1.79, "PBE0-D3(BJ)": 1.7, "r²SCAN-D4": 1.64, "B2GP-PLYP-D3(BJ)": 1.39, "CCSD(T)": 1.77}, {"member": "e⁻ + RuMe → Ru⁻ + CH3", "note": "One determinant may give only part of the spin–orbit lowering of the free Ru⁻, so thresholds that produce it may be too high.", "ωB97M-V": 1.4, "PBE0-D3(BJ)": 1.45, "r²SCAN-D4": 1.39, "B2GP-PLYP-D3(BJ)": 1.36, "CCSD(T)": 1.2}, {"member": "e⁻ + OsMe → Os⁻ + CH3", "ωB97M-V": 1.68, "PBE0-D3(BJ)": 1.59, "r²SCAN-D4": 1.53, "B2GP-PLYP-D3(BJ)": 1.59, "CCSD(T)": 1.45}, {"member": "e⁻ + CoMe → Co⁻ + CH3", "note": "In the reference determinant of CCSD(T), CoMe is a mixture of spins (⟨S²⟩ is 2.45, against 2.00 for a pure triplet), which makes CCSD(T) and B2GP-PLYP-D3(BJ) less sure. In B2GP-PLYP-D3(BJ), CoMe slid away from the electronic state that it started in.", "ωB97M-V": 1.61, "PBE0-D3(BJ)": 1.48, "r²SCAN-D4": 1.45, "B2GP-PLYP-D3(BJ)": 0.88, "CCSD(T)": 1.49}, {"member": "e⁻ + RhMe → Rh⁻ + CH3", "note": "The singlet of RhMe lies too close to its triplet to be sure of its spin. One determinant may give only part of the spin–orbit lowering of the free Rh⁻, so thresholds that produce it may be too high.", "ωB97M-V": 1.44, "PBE0-D3(BJ)": 1.42, "r²SCAN-D4": 1.31, "B2GP-PLYP-D3(BJ)": 1.35, "CCSD(T)": 1.23}, {"member": "e⁻ + IrMe → Ir⁻ + CH3", "ωB97M-V": 1.45, "PBE0-D3(BJ)": 1.35, "r²SCAN-D4": 1.29, "B2GP-PLYP-D3(BJ)": 1.35, "CCSD(T)": 1.21}, {"member": "e⁻ + NiMe → Ni⁻ + CH3", "note": "The double hybrid lies 0.77 eV outside the other functionals' range for this value. Either side may be wrong, as where one determinant describes a species badly. In the reference determinant of B2GP-PLYP-D3(BJ), NiMe is a mixture of spins (⟨S²⟩ is 1.45, against 0.75 for a pure doublet), which makes B2GP-PLYP-D3(BJ) less sure.", "ωB97M-V": 1.56, "PBE0-D3(BJ)": 1.4, "r²SCAN-D4": 1.43, "B2GP-PLYP-D3(BJ)": 0.64, "CCSD(T)": 1.42}, {"member": "e⁻ + PdMe → Pd⁻ + CH3", "ωB97M-V": 1.46, "PBE0-D3(BJ)": 1.33, "r²SCAN-D4": 1.32, "B2GP-PLYP-D3(BJ)": 1.34, "CCSD(T)": 1.36}, {"member": "e⁻ + PtMe → Pt⁻ + CH3", "note": "ωB97M-V is 0.36 eV from CCSD(T) for this value, so the main value is unsure.", "ωB97M-V": 1.2, "PBE0-D3(BJ)": 1.07, "r²SCAN-D4": 0.89, "B2GP-PLYP-D3(BJ)": 1.01, "CCSD(T)": 0.85}, {"member": "e⁻ + CuMe → Cu⁻ + CH3", "ωB97M-V": 1.35, "PBE0-D3(BJ)": 1.21, "r²SCAN-D4": 1.18, "B2GP-PLYP-D3(BJ)": 1.32, "CCSD(T)": 1.25}, {"member": "e⁻ + AgMe → Ag⁻ + CH3", "ωB97M-V": 0.78, "PBE0-D3(BJ)": 0.61, "r²SCAN-D4": 0.52, "B2GP-PLYP-D3(BJ)": 0.63, "CCSD(T)": 0.57}, {"member": "e⁻ + AuMe → Au⁻ + CH3", "ωB97M-V": 0.64, "PBE0-D3(BJ)": 0.51, "r²SCAN-D4": 0.44, "B2GP-PLYP-D3(BJ)": 0.49, "CCSD(T)": 0.39}, {"member": "e⁻ + BMe → B⁻ + CH3", "ωB97M-V": 3.73, "PBE0-D3(BJ)": 3.45, "r²SCAN-D4": 3.15, "B2GP-PLYP-D3(BJ)": 3.61, "CCSD(T)": 3.63}, {"member": "e⁻ + AlMe → Al⁻ + CH3", "ωB97M-V": 2.8, "PBE0-D3(BJ)": 2.43, "r²SCAN-D4": 2.22, "B2GP-PLYP-D3(BJ)": 2.66, "CCSD(T)": 2.61}, {"member": "e⁻ + GaMe → Ga⁻ + CH3", "note": "One determinant may give only part of the spin–orbit lowering of the free Ga⁻, so thresholds that produce it may be too high.", "ωB97M-V": 2.49, "PBE0-D3(BJ)": 2.27, "r²SCAN-D4": 2.07, "B2GP-PLYP-D3(BJ)": 2.46, "CCSD(T)": 2.41}, {"member": "e⁻ + InMe → In⁻ + CH3", "note": "One determinant may give only part of the spin–orbit lowering of the free In⁻, so thresholds that produce it may be too high.", "ωB97M-V": 1.98, "PBE0-D3(BJ)": 1.77, "r²SCAN-D4": 1.57, "B2GP-PLYP-D3(BJ)": 1.94, "CCSD(T)": 1.9}, {"member": "e⁻ + CMe → C⁻ + CH3", "ωB97M-V": 2.47, "PBE0-D3(BJ)": 2.43, "r²SCAN-D4": 2.16, "B2GP-PLYP-D3(BJ)": 2.43, "CCSD(T)": 2.37}, {"member": "e⁻ + SiMe → Si⁻ + CH3", "ωB97M-V": 1.75, "PBE0-D3(BJ)": 1.52, "r²SCAN-D4": 1.3, "B2GP-PLYP-D3(BJ)": 1.64, "CCSD(T)": 1.52}, {"member": "e⁻ + GeMe → Ge⁻ + CH3", "ωB97M-V": 1.45, "PBE0-D3(BJ)": 1.28, "r²SCAN-D4": 1.06, "B2GP-PLYP-D3(BJ)": 1.4, "CCSD(T)": 1.28}, {"member": "e⁻ + SnMe → Sn⁻ + CH3", "ωB97M-V": 1.15, "PBE0-D3(BJ)": 0.98, "r²SCAN-D4": 0.75, "B2GP-PLYP-D3(BJ)": 1.09, "CCSD(T)": 0.98}, {"member": "e⁻ + PbMe → Pb⁻ + CH3", "ωB97M-V": 1.21, "PBE0-D3(BJ)": 1.04, "r²SCAN-D4": 0.79, "B2GP-PLYP-D3(BJ)": 1.14, "CCSD(T)": 1.04}, {"member": "e⁻ + PMe → P⁻ + CH3", "ωB97M-V": 2.01, "PBE0-D3(BJ)": 2.05, "r²SCAN-D4": 1.91, "B2GP-PLYP-D3(BJ)": 1.99, "CCSD(T)": 1.93}, {"member": "e⁻ + AsMe → As⁻ + CH3", "ωB97M-V": 1.61, "PBE0-D3(BJ)": 1.63, "r²SCAN-D4": 1.47, "B2GP-PLYP-D3(BJ)": 1.6, "CCSD(T)": 1.54}, {"member": "e⁻ + SbMe → Sb⁻ + CH3", "ωB97M-V": 1.05, "PBE0-D3(BJ)": 1.06, "r²SCAN-D4": 0.91, "B2GP-PLYP-D3(BJ)": 1.06, "CCSD(T)": 0.99}, {"member": "e⁻ + BiMe → Bi⁻ + CH3", "ωB97M-V": 0.68, "PBE0-D3(BJ)": 0.69, "r²SCAN-D4": 0.54, "B2GP-PLYP-D3(BJ)": 0.69, "CCSD(T)": 0.62}, {"member": "e⁻ + SeMe → Se⁻ + CH3", "ωB97M-V": 0.71, "PBE0-D3(BJ)": 0.74, "r²SCAN-D4": 0.56, "B2GP-PLYP-D3(BJ)": 0.67, "CCSD(T)": 0.66}, {"member": "e⁻ + TeMe → Te⁻ + CH3", "ωB97M-V": 0.36, "PBE0-D3(BJ)": 0.38, "r²SCAN-D4": 0.21, "B2GP-PLYP-D3(BJ)": 0.35, "CCSD(T)": 0.32}], "agreement": {"margin": 0.05, "all methods": {"on_each_member's_sign": {"agree": 37, "disagree": 0}, "on_each_pair's_order": {"agree": 532, "disagree": 66, "too_close_to_tell": 68}}, "PBE0-D3(BJ) against ωB97M-V": {"on_each_member's_sign": {"agree": 37, "disagree": 0}, "on_each_pair's_order": {"agree": 581, "disagree": 22, "too_close_to_tell": 63}, "mean_difference": -0.083, "mean_absolute_difference_as_percent_of_the_mean_size": 8.6, "mean_absolute_difference_in_changes_between_members_as_percent_of_their_mean_size": 22.9}, "r²SCAN-D4 against ωB97M-V": {"on_each_member's_sign": {"agree": 37, "disagree": 0}, "on_each_pair's_order": {"agree": 572, "disagree": 26, "too_close_to_tell": 68}, "mean_difference": -0.209, "mean_absolute_difference_as_percent_of_the_mean_size": 14.6, "mean_absolute_difference_in_changes_between_members_as_percent_of_their_mean_size": 29.3}, "B2GP-PLYP-D3(BJ) against ωB97M-V": {"on_each_member's_sign": {"agree": 37, "disagree": 0}, "on_each_pair's_order": {"agree": 568, "disagree": 31, "too_close_to_tell": 67}, "mean_difference": -0.101, "mean_absolute_difference_as_percent_of_the_mean_size": 7.1, "mean_absolute_difference_in_changes_between_members_as_percent_of_their_mean_size": 22.4}, "CCSD(T) against ωB97M-V": {"on_each_member's_sign": {"agree": 37, "disagree": 0}, "on_each_pair's_order": {"agree": 604, "disagree": 3, "too_close_to_tell": 59}, "mean_difference": -0.134, "mean_absolute_difference_as_percent_of_the_mean_size": 8.3, "mean_absolute_difference_in_changes_between_members_as_percent_of_their_mean_size": 13.0}}}]}